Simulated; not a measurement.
{"formula": "MgCoCu", "space_group": "Imma", "property": "magnetic ground state among collinear orders", "method": {"name": "r²SCAN", "program": "dft", "known_error": "On metals of V to Ni other than oxides and halides in our tests, it told rightly whether a magnet has a net moment or is an antiferromagnet in 82 of 96, made strong magnets' net moments 14% too large on average, and gave moments to 13 of 22 that have no magnetic order. Its competing phases and elements may have used any of our builds. Put on one zero, their energies agreed within 0.13 meV per atom in nine of ten, but about one magnetic run in fifty ended in another state."}, "notes": ["The moments are spins alone, and a site's is that within a sphere whose radius is about 0.4 of its atom's shortest bond.", "r²SCAN puts the magnetic metals Cr, Fe and Co too low in energy beside many of their compounds, so one that has been made can seem unstable, most of all where that element is among its competing phases.", "Plain r²SCAN's moments in the antiferromagnetic metals that we tested were about right where the measured ones are large, but 1 to 2 μB too high where those are about 2 μB or less. Plain r²SCAN also gives moments, small or large, to many metals that have no magnetic order."], "caution": "Some of these results are doubtful; see the notes after them.", "values": {"magnetic_order": "antiferromagnetic", "kind_of_order_is_decided_in_this_method": true, "net_moment_μB_per_formula_unit": 0.0, "site_moments_μB": {"Co": [1.67, -1.67]}, "list_of_orders": [{"order": "the ground state's order (spins opposed in none of the Co–Co pairs at 2.36 Å, all at 4.30 Å and none at 4.97 Å)", "energy_meV_per_magnetic_atom": -56}, {"order": "spins opposed in none of the Co–Co pairs at 2.36 Å, 3/4 at 4.30 Å and half at 4.97 Å", "energy_meV_per_magnetic_atom": -38}, {"order": "spins opposed in none of the Co–Co pairs at 2.36 Å, half at 4.30 Å and all at 4.97 Å", "energy_meV_per_magnetic_atom": -33}, {"order": "parallel spins", "energy_meV_per_magnetic_atom": 0}, {"order": "spins opposed in all of the Co–Co pairs at 2.36 Å, none at 4.30 Å and none at 4.97 Å", "energy_meV_per_magnetic_atom": 138}]}, "structure": {"cell": {"a": 4.775, "b": 5.009, "c": 6.898}, "sites": [["Mg", "4e", 0, 0.25, 0.6202], ["Co", "4c", 0.25, 0.25, 0.25], ["Cu", "4a", 0, 0, 0]], "relaxed_in": "r²SCAN", "starting_structure": "a calculated one from the Alexandria database"}, "ground_state": {"method": "r²SCAN", "program": "dft", "energy_above_hull_meV_per_atom": 101}, "notes_on_the_results": {"notes": ["By their coarse meshes of k-points, the list's energies can be several meV off.", "Spins are parallel out to 2.39 Å, and opposed in all of the Co–Co pairs at 4.26 Å and in none at 4.78 Å. The spins form alternating (001) layers, 3.4 Å apart.", "This is the lowest state found from 11 collinear starts. The list's distances and energies, per Co, are from rougher runs with fewer k-points, on the structure relaxed from parallel spins. With the two compared states relaxed and with the full k-points, this state lies 59 meV per Co below parallel spins. The list leaves out further states, from +73 up."]}}